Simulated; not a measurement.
{"formula": "BaLa2Sc2O7", "space_group": "P4_2/mnm", "property": "large polarons", "method": {"name": "r²SCAN, by Fröhlich's model and Feynman's solution of it, from the band masses, the Born charges and the vibrations at Γ", "program": "dft", "known_error": "In our tests on six simple semiconductors and halides, the electrons' coupling lay within 20% of the value that follows from measurements in five (listed by Devreese, arXiv:cond-mat/0004497) and was half of it in CuCl (whose measured phonon we took from memory), and holes, edges of d or f bands and compounds of Pb, Bi or Po weren't tested."}, "notes": ["Masses are in electron masses, at the polar phonons' energy from each band edge, and α is the Fröhlich coupling. The model leaves out short-range forces, which can trap a carrier whatever its α.", "Here k is in the reciprocal vectors of the cell that is given.", "The remaining notes are on the crystal's structure and ground state.", "The gap in r²SCAN is typically 20 to 30% too narrow, by our tests."], "values": {"electron_frohlich_coupling": 2.77, "electron_polaron_binding_meV": 191, "electron_polaron_mass_m_e": 1.9, "hole_frohlich_coupling": null, "hole_polaron_binding_meV": null, "hole_polaron_mass_m_e": null, "mean_longitudinal_polar_phonon_meV": 66}, "structure": {"cell": {"a": 5.824, "c": 20.665}, "sites": [["Ba", "4f", 0.2417, 0.2417, 0], ["La", "8j", 0.23, 0.23, 0.1836], ["Sc", "8j", 0.2443, 0.2443, 0.4007], ["O", "4e", 0, 0, 0.0941], ["O", "4e", 0, 0, 0.3759], ["O", "4g", 0.2814, 0.7186, 0], ["O", "8h", 0, 0.5, 0.11], ["O", "8j", 0.305, 0.305, 0.2921]], "relaxed_in": "r²SCAN", "starting_structure": "a calculated one from the Materials Project"}, "ground_state": {"method": "r²SCAN", "program": "dft", "energy_above_hull_meV_per_atom": 0, "magnetic_order": "none"}, "notes_on_the_results": {"notes": ["ε∞ is 4.43 and ε₀ is 25.0, and 1/ε∞ − 1/ε₀, as a mean over directions, is 0.186. The longitudinal polar modes that screen most lie between 54 and 82 meV.", "Electrons, at Γ: the conductivity mass is 0.95, and α uses ⟨√m⟩² = 1.1. Summed over the polar modes, α is 2.77, and with a mean phonon of 66 meV the length √(ħ/2mω) is 7.4 Å. The polaron is bound by 191 meV, and its mass is 1.9. With the band's anisotropy, the coupling adds to the polaron's mass, to first order, as α = 3.37 would in a round band. By direction and band, the masses run from about 0.63 to 5.2 or more, so one mass stands for them only roughly. The band is no ellipsoid, and by a rough estimate its warping could change the polaron's mass by a tenth to a fifth.", "Holes, at a point near k = (0.29, 0.29, 0): the conductivity mass is 9.8, and α uses ⟨√m⟩² = 5.4. Summed over the polar modes, α is 6.27, and with a mean phonon of 66 meV the length √(ħ/2mω) is 3.3 Å. The polaron is bound by 467 meV, and its mass is 85. The polaron's binding and mass are unsure, since so strongly coupled a carrier may well trap itself and hop, which a large polaron's model doesn't describe. None of these numbers for the holes counts as a value, since in r²SCAN another valley at Γ, or a flat stretch of the band, lies within 0.05 eV of their edge, and the model leaves that out.", "Each band within 0.12 eV of an edge is calculated out to 0.4 Å⁻¹ from it, and interpolated smoothly between the calculated directions. The conductivity mass is from the carriers' mean squared speed in those bands, by Boltzmann's weights. Their kT is set to two fifths of the phonons' energy, so that a parabolic band's current would be carried at that energy.", "For the coupling and the range of masses, a band is taken as a parabola in each direction, which understates α and the polaron's mass where it flattens further out. Where it doesn't reach the phonons' energy, the parabola is fitted where it comes nearest to that, and is rough. In the coupling, a split-off band counts by its Boltzmann factor at 300 K, or is left out if it's over 0.04 eV away and flat in some direction. A polaron's mass is the conductivity mass times the factor that Feynman's whole solution gives for the ellipsoid that best fits its band."]}, "run_times": {"this_property": ["r²SCAN DFPT Γ-point phonons, permittivity and Born charges with their ground state (48 atoms, 16 k-points, further k-points of its own for the field's response): 2.5 min on 16 vCPUs (AMD EPYC).", "r²SCAN single point with band energies, 3 runs (48 atoms, 16 k-points): from 8 s (bands at 8 k-points) to 75 s (bands at 92 k-points) on 16 vCPUs, summing to 1.8 min.", "r²SCAN single point with band energies, 2 runs (48 atoms, 16 k-points): 36 s (bands at 1 k-point) and 47 s (bands at 3 k-points) on 4 vCPUs (Intel Xeon).", "Together these used 75 vCPU-minutes."]}}